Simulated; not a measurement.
{"formula": "CaZrO3", "space_group": "I4/mcm", "property": "orbital make-up of the electronic states", "method": {"name": "r²SCAN, with Löwdin's projections of the states", "program": "our DFT code", "known_error": "In our tests on 61 crystals, our DFT code and VASP agreed within 0.05 eV on a centre and 1 point on a share nine times in ten, but another choice of orbitals often changes a share by 10 to 60% of itself, and typically moves a centre by 0.1 eV, or by 0.3 for an early metal's d and 0.7 for a metal's p."}, "notes": ["Our DFT code projects the states on free atoms' orbitals, made orthogonal by Löwdin's method, and our own script averages over energy, so counts and shares are approximate.", "A shell's centre is the mean energy of the middle 80% of its filled states, over all its element's atoms, and its marks are the means around their 10% and 90% points. Its count includes its share of the bonds, so a formally empty shell has one too.", "What a shell has below the lowest energy that is counted, as in the 2s bands of N, O and F, is left out, so its count can be short.", "Energies are from the valence-band top, and states are counted down to −12 eV. A shell may have gaps between its marks, so its centre is a mean and needn't be a level. Weight in a distant band can pull a mark far out, and the centre too.", "The shares of the highest filled and the lowest empty state are means over any states that are degenerate with them. Those within 0.3 eV can differ, since a flatter band nearby can outweigh that state.", "The rest of the states lies in shells that aren't named, such as most elements' outer s, or in no orbital, as between the atoms. Most metals' empty p shells aren't projected on, so their neighbours' counts and shares take in part of that weight.", "The empty d shell of Ca is projected on for the shares, and not for the counts.", "The d shell of Ca is wide enough to take in part of the neighbours' states, so its weight in the filled states can be too high.", "The remaining notes are on the crystal's structure and ground state.", "The gap in r²SCAN is typically 20 to 30% too narrow, by our tests."], "structure": {"cell": {"a": 5.657, "c": 8.238}, "sites": [["Ca", "4b", 0, 0.5, 0.25], ["Zr", "4c", 0, 0, 0], ["O", "4a", 0, 0, 0.25], ["O", "8h", 0.1736, 0.6736, 0]], "relaxed_in": "r²SCAN", "starting_structure": "a guess, made by putting other elements into a known structure and scaling its cell"}, "values": {"filled_shells": {"Zr 4d": {"electrons_per_atom": 1.8, "centre_eV": -2.89, "lower_mark_eV": -3.8, "upper_mark_eV": -1.3}, "O 2p": {"electrons_per_atom": 5.1, "centre_eV": -1.76, "lower_mark_eV": -3.4, "upper_mark_eV": -0.4}}, "shares_within_0.3_eV_of_the_valence_band_top_percent": {"O 2p": 95, "Ca 3d": 2, "Zr 4d": 2, "the rest": 2}, "shares_within_0.3_eV_of_the_conduction_band_bottom_percent": {"Zr 4d": 85, "Ca 3d": 9, "O 2p": 5, "the rest": 1}, "shares_of_the_highest_filled_state_percent": {"O 2p": 97, "Ca 3d": 1, "the rest": 2}, "shares_of_the_lowest_empty_state_percent": {"Zr 4d": 84, "Ca 3d": 10, "O 2p": 5, "the rest": 1}}, "ground_state": {"method": "r²SCAN", "program": "our DFT code", "energy_above_hull_meV_per_atom": 73, "magnetic_order": "none"}, "notes_on_the_results": {"notes": ["The remaining notes are on the crystal's structure and ground state.", "The crystal lies 73 meV per atom above another structure of this formula, a measured one (COD 1532747) in space group Pnma."]}, "run_times": {"this_property": ["Our DFT code, r²SCAN single point with density of states, 2 runs (10 atoms, 6×6×6 k-mesh, 14×14×14 k-mesh for the density of states): 11 s each on 16 vCPUs (AMD EPYC).", "Of these, the runs added for the analysis of the shells (methods run: r²SCAN) used 2.9 vCPU-minutes.", "Of these, the runs added for the analysis of the band edges (methods run: r²SCAN) used 2.9 vCPU-minutes.", "A calculation may also rest on runs that weren't added for it."]}}